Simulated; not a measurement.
{"formula": "Ba(OH)I", "space_group": "Pnma", "property": "surface energy and band edges", "of": {"face": "(1 0 0)", "termination": "H, with Ba at 0.21 Å beneath it as cut"}, "method": {"name": "r²SCAN+rVV10 on a slab, with HSE06 for the band edges that are marked so", "program": "dft", "known_error": "In our tests on ten faces, ionisation energies were on average 0.4 eV off in HSE06 and 0.8 in r²SCAN, and up to 1.1 and 1.7 too low (MgO), and seven faces' affinities 0.3 and 0.4 eV off on average, and up to 0.9 and 1.2; the surface energy is untested."}, "notes": ["The band edges are the crystal's own, and leave out the face's states in the gap.", "The slab is bare and stoichiometric. A learned potential (PET-OMat) chose its cut and starting positions, from which r²SCAN+rVV10 relaxed it, with its middle held. A reconstruction may have been missed.", "The remaining notes are on the crystal's structure and ground state.", "The gap in r²SCAN+rVV10 is typically 20 to 30% too narrow, by our tests.", "With spin–orbit coupling a gap in r²SCAN+rVV10 is usually too narrow, so it needn't be nearer the real one than the gap without."], "caution": "Some of these results are doubtful; see the notes after them.", "structure": {"cell": {"a": 7.981, "b": 4.481, "c": 11.002}, "sites": [["Ba", "4c", 0.1884, 0.25, 0.0813], ["O", "4c", 0.3676, 0.25, 0.4646], ["H", "4c", 0.285, 0.25, 0.4005], ["I", "4c", 0.4695, 0.25, 0.8195]], "relaxed_in": "r²SCAN+rVV10", "starting_structure": "a calculated one from the Materials Project", "slab": {"atoms": 48, "thickness_A": 23.9, "surface_cell": {"a": 4.48, "b": 11.0, "gamma": 90.0}}}, "values": {"surface_energy_J_per_m2": 0.39, "ionisation_energy_eV": 5.17, "electron_affinity_eV": 0.47, "ionisation_energy_hse06_eV": 5.56, "electron_affinity_hse06_eV": 0.29, "gap_at_face_eV": 3.97, "filled_surface_states_above_valence_top_eV": 0.39, "empty_surface_states_below_conduction_bottom_eV": 0.35, "tensile_surface_stress_averaged_over_directions_N_per_m": 0.0, "outer_atoms_move_out_from_slab_middle_A": {"H": -0.44}}, "ground_state": {"method": "r²SCAN+rVV10", "program": "dft", "energy_above_hull_meV_per_atom": 0, "magnetic_order": "none"}, "notes_on_the_results": {"notes": ["The lowest of the face's empty states lies only 0.81 eV under the vacuum level, and so may reach well outside the face.", "The cut breaks 12.2 Ba–I (3.65 to 3.70 Å) bonds per nm², besides 8.1 H–I (3.15 Å) contacts, for the two new faces together.", "The values leave out spin–orbit coupling, which takes the crystal's gap from 4.71 to 4.43 eV, and can move both band edges.", "Another cut of this face gives 0.48 J/m²."]}, "run_times": {"this_property": ["The learned potential PET-OMat, first guess at the structure, which DFT may not use (16 atoms): 9 s on 4 vCPUs (AMD EPYC).", "The learned potential PET-OMat, screening and relaxations of candidate slabs, 3 runs (at most 128 atoms): from 48 s (1 face) to 6.0 min (13 faces) on 16 vCPUs, summing to 7.7 min.", "r²SCAN+rVV10 relaxation in a fixed cell, 8 runs (cell with vacuum): from 15 s (16 atoms, 12 k-points, 6 steps) to 64 s (32 atoms, 8 k-points, 6 steps) on 16 vCPUs, summing to 5.0 min.", "r²SCAN+rVV10 single point, 8 runs (cell with vacuum): from 15 s (32 atoms, 6 k-points) to 61 s (48 atoms, 10 k-points) on 16 vCPUs, summing to 4.1 min.", "r²SCAN+rVV10 single point, 7 runs: from 13 s (16 atoms, 45 k-points) to 44 s (32 atoms, 6 k-points, cell with vacuum) on 4 vCPUs (Intel Xeon), summing to 2.6 min.", "r²SCAN+rVV10 single point with band energies, 4 runs (cell with vacuum): from 42 s to 2.7 min (both of those: 48 atoms, 10 k-points, bands at 21 k-points) on 16 vCPUs, summing to 6.0 min.", "r²SCAN+rVV10 single point with band energies, 2 runs (16 atoms, bands at 1 k-point): 12 s (20 k-points) and 14 s (30 k-points) on 4 vCPUs (Intel Xeon).", "HSE06 single point with band energies (16 atoms, 20 k-points, bands at 3 k-points): 27 s on 16 vCPUs (Intel Xeon).", "HSE06 single point, 4 runs (cell with vacuum): from 25 s (16 atoms, 6 k-points) to 1.7 min (32 atoms, 6 k-points) on 16 vCPUs, summing to 4.0 min.", "Together these used 7.5 vCPU-hours.", "These runs were for 4 cuts of its faces together."]}}